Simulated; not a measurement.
{"formula": "SrAl2Sb2", "space_group": "R-3m", "property": "electric field gradients and quadrupole couplings", "method": {"name": "r²SCAN+rVV10", "program": "dft", "known_error": "In our tests on 74 crystals, 83 quadrupole couplings of various elements lay typically 10% from the measured ones, and within 25% four times in five, though small ones can be far off."}, "notes": ["The gradients are for atoms at rest. Vzz is the tensor's principal value of largest size. A coupling is the size of eQVzz/h, for the isotope's tabulated quadrupole moment Q (Stone, IAEA, INDC(NDS)-0833, 2021).", "Spin–orbit coupling is left out, which can move the gradients at and beside Sb. In our tests it moved some heavy elements' by next to nothing, and Bi's in Bi₂Se₃ by over half."], "caution": "The crystal's structure or ground state is in some doubt; see the notes after the results.", "values": {"sites": {"Sr": {"Vzz_1e21_V_per_m2": 0.51, "asymmetry": 0.0, "isotope": "87Sr", "quadrupole_coupling_size_MHz": 3.73, "highest_NQR_line_MHz": 0.621}, "Al": {"Vzz_1e21_V_per_m2": -2.72, "asymmetry": 0.0, "isotope": "27Al", "quadrupole_coupling_size_MHz": 9.65, "highest_NQR_line_MHz": 2.9}, "Sb": {"Vzz_1e21_V_per_m2": -10.1, "asymmetry": 0.0, "Vzz_axis": "along c", "isotope": "121Sb", "quadrupole_coupling_size_MHz": 132, "highest_NQR_line_MHz": 39.6}}}, "structure": {"cell": {"a": 4.362, "c": 27.109}, "sites": [["Sr", "3a", 0, 0, 0], ["Al", "6c", 0, 0, 0.4531], ["Sb", "6c", 0, 0, 0.2523]], "relaxed_in": "r²SCAN+rVV10", "starting_structure": "a calculated one from the Alexandria database"}, "ground_state": {"method": "r²SCAN+rVV10", "program": "dft", "energy_above_hull_meV_per_atom": 36, "magnetic_order": "none"}, "notes_on_the_results": {"notes": ["By Löwdin's projections, Sb's p orbital along the axis of Vzz holds 1.37 electrons, and the two across it 1.21 each on average. These counts move charge from anions to cations, so they compare only between sites with like neighbours, and to about 0.03 electron. In our tests an imbalance of under 0.2 electron followed the gradient poorly.", "The remaining notes are on the crystal's structure and ground state.", "In r²SCAN+rVV10, a gap as narrow as this crystal's is often half the real one, or less."]}, "run_times": {"this_property": ["r²SCAN+rVV10 single point with electric field gradients (5 atoms, 338 k-points): 8 s on 4 vCPUs (AMD EPYC).", "r²SCAN+rVV10 single point (5 atoms, 338 k-points): 11 s on 4 vCPUs (AMD EPYC).", "Together these used 76 vCPU-seconds."]}}